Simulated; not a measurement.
{"formula": "LaFe4Al8", "space_group": "I4/mmm", "property": "surface energy and work function", "of": {"face": "(1 1 0)", "terminations": ["2 Al, with 2 Al at 0.74 Å and 2 Fe at 1.71 Å beneath it as cut", "LaFe2, with 2 Al at 1.44 Å beneath it as cut"]}, "method": {"name": "r²SCAN on a slab", "program": "dft", "known_error": "In our r²SCAN tests on four faces of Fe and Ni, work functions were 0.25 to 1.0 eV too low, and Fe's mean surface energy matched measurement; other magnets' are untested."}, "notes": ["The slab was started in the crystal's magnetic order, and no other was tried at the face.", "The surface stress is rough: in our test on one face of a metal, it went from 0.8 to 1.9 N/m with the mesh and the thickness.", "The moments are sizes, for each element's outermost atoms, however deep those lie. Each is within a sphere whose radius is about 0.4 of its atom's shortest bond, so a change in that bond at the face changes the value by that alone.", "The cut breaks 25.3 Fe–Al (2.56 to 2.70 Å), 19.0 La–Al (3.08 to 3.23 Å), 6.3 Al–Al (2.88 Å) and 6.3 La–Fe (3.39 Å) bonds per nm², for the two new faces together.", "The slab's two sides differ, so its energy and stress are their means, and any pair of numbers is in the order of the terminations.", "The slab is bare and stoichiometric. A learned potential (PET-OMat) chose its cut and starting positions, from which r²SCAN relaxed it, with its middle held. A reconstruction may have been missed, and no other thickness was tried.", "The remaining notes are on the crystal's structure and ground state.", "r²SCAN can give a metal moments that are too large, or that the real one lacks, and can choose the wrong order."], "structure": {"cell": {"a": 8.901, "c": 5.015}, "sites": [["La", "2a", 0, 0, 0], ["Fe", "8f", 0.25, 0.25, 0.25], ["Al", "8i", 0.3468, 0, 0], ["Al", "8j", 0.2712, 0.5, 0]], "relaxed_in": "r²SCAN", "starting_structure": "a calculated one from the Materials Project", "slab": {"atoms": 52, "thickness_A": 12.6, "surface_cell": {"a": 5.01, "b": 12.59, "gamma": 90.0}}}, "values": {"mean_surface_energy_J_per_m2": 1.78, "work_function_eV": [4.03, 3.08], "mean_tensile_surface_stress_averaged_over_directions_N_per_m": 1.2, "outer_atoms_move_out_from_slab_middle_A": [{"Al": -0.13}, {"La": 0.15, "Fe": -0.16}], "moment_within_spheres_of_topmost_atoms_μB": [{"Fe": 2.21}, {"Fe": 2.75}], "their_moment_within_spheres_in_the_crystal_μB": [{"Fe": 2.22}, {"Fe": 2.22}]}, "ground_state": {"method": "r²SCAN", "program": "dft", "energy_above_hull_meV_per_atom": 0, "magnetic_order": "antiferromagnetic"}, "notes_on_the_results": {"notes": ["Another cut of this face gives 1.88 J/m²."]}, "run_times": {"this_property": ["The learned potential PET-OMat, first guess at the structure, which DFT may not use (26 atoms): 8 s on 4 vCPUs (AMD EPYC).", "The learned potential PET-OMat, screening and relaxations of candidate slabs, 4 runs: from 50 s (at most 96 atoms, 1 face) to 3.0 min (at most 183 atoms, 6 faces) on 16 vCPUs (AMD EPYC), summing to 6.6 min.", "r²SCAN relaxation in a fixed cell, 5 runs (spin-polarised, cell with vacuum): from 3.1 min (52 atoms, 24 k-points, 6 steps) to 6.3 min (78 atoms, 20 k-points, 5 steps) on 16 vCPUs (AMD EPYC), summing to 25 min.", "r²SCAN single point, 8 runs (spin-polarised): from 47 s (26 atoms, 616 k-points) to 4.3 min (52 atoms, 55 k-points, cell with vacuum) on 16 vCPUs (AMD EPYC), summing to 22 min.", "Together these used 14 vCPU-hours.", "These runs were for 5 cuts of its faces together."]}}